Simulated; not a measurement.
{"formula": "Tl2MnGeCl6", "space_group": "R-3", "property": "refractive index and optical absorption", "method": {"name": "r²SCAN+U+rVV10 by independent particles, moved to HSE06's gap, without excitons, local fields, phonons or spin–orbit coupling", "program": "dft", "known_error": "We have no test on magnets, and in our tests on 54 other crystals with direct gaps over 1.2 eV, it missed the refractive index measured below the gap by 3% on average."}, "notes": ["In a magnet one shift for all transitions is crude, and those within an ion's own shell, which colour many such crystals, are missing. If p, d or f levels of Tl form a band edge, spin–orbit coupling mixes them, which can brighten a weak or forbidden transition, though not one that parity forbids.", "Spin–orbit coupling, which is left out, narrows the band gap by an estimated 0.06 eV, and may move the onsets by as much.", "The onsets share the error of HSE06's gap. In our tests on 44 magnetic insulators of 3d metals, HSE06 missed the measured gap, mostly an edge of absorption, by 0.7 eV on average, and was usually too wide.", "The remaining notes are on the crystal's structure and ground state.", "In our tests on five chlorides and bromides, the gap in r²SCAN with a U was up to 1.5 eV too narrow.", "r²SCAN+U+rVV10 can choose the wrong magnetic order, or give one to a crystal that really has none."], "caution": "Some of these results are doubtful; see the notes after them.", "values": {"refractive_index_at_long_wavelengths": 2.11, "electronic_permittivity": 4.44, "refractive_index_at_589_nm": 2.19, "refractive_index_at_589_nm_by_polarisation": {"across c": 2.2, "along c": 2.17}, "birefringence_at_long_wavelengths": 0.032, "birefringence_at_589_nm": 0.035, "abbe_number": 18, "onset_of_direct_absorption_at_1_per_μm_eV": 3.84, "onset_above_band_gap_eV": 0.25, "onset_of_direct_absorption_at_10_per_μm_eV": 4.17, "direct_absorption_at_589_nm_per_μm": 0, "efficiency_of_an_ideal_solar_cell_0.5_μm_thick_by_direct_absorption_percent": 0.3}, "structure": {"cell": {"a": 7.232, "c": 17.236}, "sites": [["Tl", "6c", 0, 0, 0.2486], ["Mn", "3a", 0, 0, 0], ["Ge", "3b", 0, 0, 0.5], ["Cl", "18f", 0.0092, 0.4477, 0.749]], "relaxed_in": "r²SCAN+U+rVV10 (U = 1.7 eV on Mn)", "starting_structure": "a calculated one from the Alexandria database"}, "ground_state": {"method": "r²SCAN+U+rVV10", "program": "dft", "energy_above_hull_meV_per_atom": 41, "magnetic_order": "antiferromagnetic"}, "notes_on_the_results": {"notes": ["Every transition is moved up by 0.59 eV, which makes the least direct gap 3.69 eV, as in HSE06. The band gap in HSE06 is 3.59 eV, and without phonons nothing is absorbed between the two.", "The transition across r²SCAN+U+rVV10's least direct gap is forbidden or nearly so: its Kane energy 2|p|²/m is under 0.01 eV. The first transition at that point whose mean Kane energy is 1 eV or more lies 0.62 eV higher.", "The polarisations' onsets lie close together: their spread, from where one reaches 1 per μm to where all do, is 0.07 eV.", "Up to 11 eV, the mean ε₂, smoothed by 0.1 eV, has peaks of 3.6 at 4.5 eV and 8.1 at 7.0 eV.", "The order of its spins splits polarisations that the given structure makes alike, so the spread of the onsets is unsure, and the birefringence may owe something to that order."]}, "run_times": {"this_property": ["HSE06 single point with band energies (20 atoms, 12 k-points, bands at 6 k-points, spin-polarised): 3.3 min on 16 vCPUs (Intel Xeon).", "r²SCAN+U+rVV10 single point with independent-particle optics (20 atoms, 108 k-points, 201 bands, k·p interpolation between the k-points, spin-polarised): 2.3 min on 16 vCPUs (Intel Xeon).", "r²SCAN+U+rVV10 single point with independent-particle optics (20 atoms, 108 k-points, 1 k-point for the optics, 51 empty bands, spin-polarised): 2.4 min on 16 vCPUs (Intel Xeon).", "Together these used 2.1 vCPU-hours."]}}